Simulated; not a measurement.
{"formula": "MgIrSi2", "space_group": "Cmcm", "property": "Mössbauer parameters", "of": {"nucleus": "193Ir"}, "method": {"name": "r²SCAN", "program": "dft", "known_error": "These runs use's own PAW data, which differ from the ground state's."}, "notes": ["Spin–orbit coupling is left out, which can move the gradients at and beside Ir. In our tests it moved some heavy elements' by next to nothing, and Bi's in Bi₂Se₃ by over half."], "values": {"sites": {"Ir": {"isomer_shift_mm_per_s": 0.95, "quadrupole_splitting_mm_per_s": -1.8, "Vzz_1e21_V_per_m2": -11.6, "asymmetry": 0.08, "Vzz_axis": "along c"}}}, "structure": {"cell": {"a": 3.788, "b": 9.012, "c": 7.154}, "sites": [["Mg", "4c", 0, 0.0716, 0.25], ["Ir", "4c", 0, 0.7872, 0.25], ["Si", "8f", 0, 0.3584, 0.0426]], "relaxed_in": "r²SCAN", "starting_structure": "a guess, made by putting other elements into a known structure and scaling its cell"}, "ground_state": {"method": "r²SCAN", "program": "dft", "energy_above_hull_meV_per_atom": 11, "magnetic_order": "none"}, "notes_on_the_results": {"notes": ["The parameters are for atoms at rest. Velocities are for the γ ray of 73 keV. The splitting has the sign of eQVzz, for the ground level's tabulated quadrupole moment Q of +751 mb (Stone, IAEA, INDC(NDS)-0833, 2021).", "By Löwdin's projections in the DFT code, Ir's d orbitals hold 8.26 electrons, and dxy + dx²−y² − (dxz + dyz)/2 − dz² is +0.17, with z along the axis of Vzz. These counts move charge from anions to cations, so they compare only between sites with like neighbours, and to about 0.03 electron. A positive imbalance makes Vzz more positive, but uneven p orbitals, which aren't counted, often outweigh it.", "The isomer shift is against Ir metal, from the density at the nucleus by a straight line that is fitted to the measured shifts of 7 sites. So few sites make the known error itself unsure, and five of them are complex ions, which we calculated in salts of our own choice."]}, "run_times": {"this_property": ["r²SCAN single point with electric field gradients (8 atoms, 3,402 k-points): 2.7 min on 4 vCPUs (Intel Xeon).", "r²SCAN single point with electric field gradients on a coarser k-mesh as a check (8 atoms, 1,470 k-points): 29 s on 4 vCPUs (Intel Xeon).", "r²SCAN single point (8 atoms, 800 k-points): 15 s on 4 vCPUs (AMD EPYC).", "Together these used 14 vCPU-minutes."]}}